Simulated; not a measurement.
{"material": "amorphous Si₄₀Al₃₁Hf₂₉ oxynitride with 39% N", "nominal_atomic_percent": {"Al": 12.19, "Hf": 11.4, "N": 23.67, "O": 37.02, "Si": 15.72}, "how_its_cells_were_made": "The learned potential PET-MAD-S 1.6 cooled 6 melts of about 100 atoms (starting temperature 3900 to 4400 K) at 86 to 97 K/ps, with its pressure corrected to DFT's, to 45% of their starting temperature, and then to 300 K in a few ps. VASP, in r²SCAN+rVV10 without spin, then relaxed each glass's atoms and volume at 0 K. Springs kept the hot anions from pairing. So fast a quench leaves more disorder than a real glass has, and the composition may really crystallise or unmix.", "cell": "Number 5 of 6. One cell's values scatter about the glass's.", "atoms_in_the_cell": {"Al": 12, "Hf": 11, "N": 24, "O": 36, "Si": 16}, "structure": {"method": "A learned potential's quench, last relaxed in r²SCAN+rVV10 by our DFT code.", "cubic_cell_side_angstrom": 10.504, "positions_angstrom": {"Al": [[7.71, 4.28, 3.41], [4.81, 5.96, 4.54], [9.27, 10.44, 1.32], [3.31, 7.02, 2.62], [10.13, 0.47, 6.19], [9.09, 4.43, 8.45], [4.91, 4.64, 6.73], [6.03, 6.17, 1.79], [3.08, 3.94, 4.61], [0.17, 5.18, 3.44], [5.24, 0.28, 9.75], [8.88, 1.4, 3.99]], "Hf": [[1.1, 1.89, 3.44], [2.66, 4.24, 1.64], [3.92, 0.71, 2.37], [5.93, 2.01, 4.67], [9.76, 1.81, 8.72], [5.35, 7.68, 7.49], [6.18, 2.9, 0.98], [7.72, 6.6, 5.17], [9.76, 2.87, 1.05], [3.3, 8.33, 0.07], [4.71, 5.28, 9.83]], "N": [[5.59, 1.87, 2.69], [9.89, 1.2, 2.54], [5.49, 4.07, 8.32], [7.28, 8.35, 4.2], [6.19, 1.78, 9.78], [10.17, 8.83, 0.86], [7.42, 8.63, 6.89], [1.19, 6.39, 7.4], [3.43, 5.38, 5.93], [9.2, 1.17, 10.47], [1.29, 2.28, 10.15], [3.37, 5.25, 3.25], [6.41, 5.57, 3.56], [2.33, 8.37, 1.87], [0.7, 3.68, 2.47], [5.93, 6.18, 6.17], [3.73, 7.0, 8.72], [4.27, 6.61, 1.06], [2.4, 4.88, 9.71], [5.8, 10.43, 5.23], [9.87, 8.28, 8.48], [8.14, 2.93, 8.0], [1.71, 9.84, 9.78], [6.99, 7.7, 1.43]], "O": [[7.64, 9.28, 9.59], [9.37, 4.21, 10.17], [10.25, 1.81, 5.03], [5.28, 9.18, 0.07], [3.72, 0.62, 0.2], [8.92, 5.88, 7.45], [8.49, 0.11, 5.17], [2.74, 2.93, 7.88], [7.99, 3.41, 1.93], [5.88, 1.62, 7.02], [9.82, 7.46, 5.76], [7.73, 2.74, 4.42], [2.2, 2.52, 5.31], [0.84, 1.24, 7.31], [4.33, 7.63, 3.99], [3.07, 2.63, 3.0], [1.4, 7.33, 9.9], [4.36, 8.87, 6.13], [3.42, 0.73, 6.71], [5.17, 9.92, 8.21], [0.28, 3.74, 8.17], [1.81, 7.44, 4.98], [6.28, 7.07, 9.28], [0.57, 6.44, 2.3], [6.36, 4.92, 0.58], [0.68, 9.7, 5.77], [9.0, 5.29, 4.06], [10.5, 8.67, 3.46], [1.89, 0.78, 1.77], [1.07, 4.98, 4.94], [9.07, 0.14, 7.68], [3.36, 10.33, 4.06], [4.83, 3.53, 5.24], [5.31, 9.52, 2.84], [7.74, 10.19, 2.18], [4.25, 3.57, 0.64]], "Si": [[0.43, 8.71, 9.84], [0.64, 8.08, 2.06], [2.16, 6.33, 8.82], [10.1, 7.0, 7.37], [6.48, 2.64, 8.3], [7.3, 9.52, 5.42], [1.69, 3.49, 9.01], [4.55, 9.24, 4.45], [6.64, 8.22, 10.38], [6.88, 8.92, 2.61], [8.44, 9.2, 8.17], [0.49, 8.38, 4.95], [4.92, 0.16, 6.78], [2.0, 0.78, 0.1], [1.9, 6.04, 5.86], [2.26, 1.84, 6.79]]}}, "density": {"method": "The volume that VASP's r²SCAN+rVV10 gave after the learned potential's quench.", "known_error": "It was 4% from the measured density (root mean square) in 45 oxide glasses and dense films.", "g_per_cm3": 5.23}, "thermal_conductivity": {"method": "Calculated by the harmonic theory of Allen and Feldman, in r²SCAN+rVV10 without spin, by our plane-wave PAW DFT code. That relaxed the cell's atoms again at its volume, to 0.003 eV/Å, and found its force constants by perturbation theory, at 500 eV and Γ. They were interpolated to 4×4×4 wavevectors, with the long-ranged forces of the Born charges. A mode's diffusivity sums its couplings to the others by the heat flux, and we gave that sum's delta function a Gaussian's standard deviation of 1.5 meV, which is four spacings of the lower half of the modes. The modes have Bose–Einstein statistics, and the structure is frozen at every temperature. Anharmonicity, the long free paths of sound waves, any electrons' heat and a film's interfaces are left out.", "known_error": "It usually reads low, and it failed its check on films. For about 55 bulk oxide glasses at room temperature, it gave a median 0.8 of the measured value, and 0.65 to 1.1 for eight in ten. About a quarter of those were measured as diffusivities, which we multiplied by our own heat capacities. For 19 oxide and nitride films the median was 0.8 too, but that range was 0.5 to 1.6, and it predicted the changes between one laboratory's films no better than assuming none. In–Zn and In–Ga–Zn oxides read 0.45 to 0.75, and no oxide of Hf or Zr could be checked. Other temperatures are nearly unchecked, and the cold values can be much lower still, as Si₃N₄'s was at 100 K.", "at_300_k_w_per_m_k": 0.888, "along_x_y_and_z_at_300_k_w_per_m_k": [0.829, 0.888, 0.947], "by_temperature_w_per_m_k": {"100 K": 0.352, "150 K": 0.537, "200 K": 0.686, "250 K": 0.801, "300 K": 0.888, "400 K": 1.01, "500 K": 1.08, "600 K": 1.12}}, "dielectric_response": {"method": "Perturbation theory in r²SCAN+rVV10 by our DFT code, on a shifted 2×2×2 mesh, with the ions' part from the harmonic modes at Γ. One soft mode can dominate that part in a cell.", "known_error": "These weren't themselves checked against measurements. In 356 oxide cells both constants were a median 2% above those of a method in VASP, whose static constant erred by about 25% against measured oxides. That one was 1.6 to 1.8 times too high for five of nine films with much La or Zr, and only 0.4 to 0.6 of the four highest measured constants, those of Nb₂O₅, SrTa₂O₆, LaLuO₃ and a bismuth borate.", "electronic_dielectric_constant": 3.9, "static_dielectric_constant": 12.1, "mean_born_charges_e": {"Al": 2.83, "Hf": 4.35, "N": -2.53, "O": -2.09, "Si": 3.38}}, "run_times": ["r²SCAN+rVV10 relaxation, perturbation theory with a field and Allen–Feldman sums in our DFT code (99 atoms): 486 s on 16 vCPUs (AMD EPYC)."]}